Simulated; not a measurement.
{"formula": "Hf2Zn3", "space_group": "Cmcm", "property": "orbital make-up of the electronic states", "method": {"name": "r²SCAN, with Löwdin's projections of the states", "program": "our DFT code", "known_error": "In our tests on 61 crystals, our DFT code and VASP agreed within 0.05 eV on a centre and 1 point on a share nine times in ten, but another choice of orbitals often changes a share by 10 to 60% of itself, and typically moves a centre by 0.1 eV, or by 0.3 for an early metal's d and 0.7 for a metal's p."}, "notes": ["Our DFT code projects the states on free atoms' orbitals, made orthogonal by Löwdin's method, and our own script averages over energy, so counts and shares are approximate.", "A shell's centre is the mean energy of the middle 80% of its filled states, over all its element's atoms, and its marks are the means around their 10% and 90% points. Its count includes its share of the bonds, so a formally empty shell has one too.", "In our tests against measurement (in arXiv:1505.05245 and arXiv:2007.11150), r²SCAN put the d states of Zn and Cd 1.6 to 3.2 eV too high.", "Energies are from the Fermi level, and states are counted down to −17 eV. A shell may have gaps between its marks, so its centre is a mean and needn't be a level. Weight in a distant band can pull a mark far out, and the centre too.", "Densities of states are of both spins, and are converged to about 5%, except beside narrow peaks and in dips. Those at the Fermi level are averaged over about 0.1 eV, so beside a steep edge they take in its tail.", "The rest of the states lies in shells that aren't named, such as most elements' outer s, or in no orbital, as between the atoms. Most metals' empty p shells aren't projected on, so their neighbours' counts and shares take in part of that weight.", "These states are calculated without spin–orbit coupling, which would split Hf 5d."], "structure": {"cell": {"a": 3.201, "b": 25.598, "c": 4.194}, "sites": [["Hf", "4c", 0, 0.0732, 0.25], ["Hf", "4c", 0, 0.7845, 0.25], ["Zn", "4c", 0, 0.3804, 0.25], ["Zn", "4c", 0, 0.4762, 0.25], ["Zn", "4c", 0, 0.6722, 0.25]], "relaxed_in": "r²SCAN", "starting_structure": "a calculated one from the Alexandria database"}, "values": {"filled_shells": {"Hf 5d": {"electrons_per_atom": 3.5, "centre_eV": -1.8, "lower_mark_eV": -5.6, "upper_mark_eV": -0.2}, "Zn 3d": {"electrons_per_atom": 9.9, "centre_eV": -7.29, "lower_mark_eV": -7.8, "upper_mark_eV": -6.8}}, "states_at_the_fermi_level_per_eV_per_atom": 0.63, "mean_states_per_eV_per_atom_in_ranges_from_the_fermi_level": {"−1.5 to 0 eV": 0.71, "−0.3 to 0 eV": 0.79, "0 to 0.3 eV": 0.59, "0 to 1.5 eV": 0.42}, "shares_at_the_fermi_level_percent": {"Hf 5d": 79, "Zn 3d": 2, "the rest": 19}, "states_at_the_fermi_level_per_eV_per_atom_of_its_element": {"Hf 5d": 1.24, "Zn 3d": 0.023}}, "ground_state": {"method": "r²SCAN", "program": "our DFT code", "energy_above_hull_meV_per_atom": 22, "magnetic_order": "none"}, "notes_on_the_results": {"notes": ["Within 1.5 eV of the Fermi level the density of states, per eV and atom and averaged over about 0.1 eV, is highest (0.87) at −0.30 eV. It stays above half of that from −1.83 to +0.42 eV, which reaches beyond those 1.5 eV. Within 1.5 eV of the Fermi level it is lowest (0.27) at +1.30 eV."]}, "run_times": {"this_property": ["Our DFT code, r²SCAN single point with density of states (10 atoms, 1,089 k-points, 7,056-point k-mesh for the density of states): 91 s on 16 vCPUs (AMD EPYC)."]}}